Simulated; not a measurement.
{"formula": "RbLiVCl6", "space_group": "P312", "property": "effective masses", "method": {"name": "r²SCAN+U+rVV10 without spin–orbit coupling or phonons, as the bare bands' conductivity masses, averaged over each edge's carriers at 300 K", "program": "The DFT code and BoltzTraP2 26.3.1"}, "notes": ["A carrier's mass is the harmonic mean over directions.", "The distance to the next band is the least at one k-point, among the states within 0.1 eV of the edge.", "A density-of-states mass is that of one band with both spins which would hold as many carriers.", "The moments are held in their order, which a real crystal may have lost at 300 K. Another order, even of nearly the same energy, can halve or double a heavy mass.", "These masses can depend strongly on the U, and with the same U two codes differed by a quarter in one of our tests. Real carriers in such a crystal may hop as small polarons, which are left out.", "Coordinates of k are in the reciprocal axes of the conventional cell.", "The remaining notes are on the crystal's structure and ground state.", "In our tests on five chlorides and bromides, the gap in r²SCAN with a U was up to 1.5 eV too narrow.", "r²SCAN+U+rVV10 can choose the wrong magnetic order, or give one to a crystal that really has none.", "A U can give moments to a compound with one d electron that really has none, as it does the metal SrVO₃, and VO₂, whose ions really pair."], "caution": "Some of these results are doubtful; see the notes after them.", "values": {"electron_mass_mₑ": 17, "electron_masses_by_direction_mₑ": {"in the ab plane": 16, "along c": 20}, "electron_density_of_states_mass_mₑ": 11, "effective_density_of_conduction_states_at_300_K_per_cm3": 9.1e+20, "conduction_bottom_at": "near k = (0.33, 0.33, 0.39)", "distance_to_the_next_conduction_band_of_its_spin_eV": 0.0, "distance_to_the_conduction_bottom_of_the_other_spin_eV": 0.86, "hole_mass_mₑ": 7.5, "hole_masses_by_direction_mₑ": {"in the ab plane": 9.5, "along c": 5.3}, "hole_density_of_states_mass_mₑ": 5.7, "effective_density_of_valence_states_at_300_K_per_cm3": 3.4e+20, "valence_top_at": "near k = (0.33, 0.33, 0.39)", "distance_to_the_next_valence_band_of_its_spin_eV": 0.43, "distance_to_the_valence_top_of_the_other_spin_eV": 0.55}, "structure": {"cell": {"a": 6.311, "c": 7.151}, "sites": [["Rb", "1a", 0, 0, 0], ["Li", "1d", "1/3", "2/3", 0.5], ["V", "1f", "2/3", "1/3", 0.5], ["Cl", "6l", 0.3809, 0.0218, 0.6878]], "relaxed_in": "r²SCAN+U+rVV10 (U = 1 eV on V)", "starting_structure": "a calculated one from the Alexandria database"}, "ground_state": {"method": "r²SCAN+U+rVV10", "program": "dft", "energy_above_hull_meV_per_atom": 54, "magnetic_order": "ferromagnetic", "kind_of_order_is_decided_in_this_method": false}, "notes_on_the_results": {"notes": ["The gap of these bands, 1.07 eV, is well under HSE06's, 2.45, but HSE06 can overstate the gaps of such compounds, so either may be the nearer.", "The remaining notes are on the crystal's structure and ground state.", "The magnetic order is undecided, since the lowest states are too close to rank with confidence.", "The gap depends on the order: in r²SCAN+U+rVV10 and on the same k-points, another state, with opposed spins and no net moment, has a gap that is 0.06 eV wider."], "on_the_method": {"known_error": "We have no test on magnets or on bands as narrow as its electrons' and holes', whose masses depend strongly on the functional and the U, and whose real carriers often hop as small polarons."}}, "run_times": {"this_property": ["r²SCAN+U+rVV10 single point with band energies, 5 runs (9 atoms, 192 k-points, spin-polarised): from 19 s (bands at 2 k-points) to 32 s (bands at 320 k-points) on 16 vCPUs, summing to 2.1 min.", "BoltzTraP2, band interpolation and Boltzmann transport (9 atoms, 3 bands, 96 irreducible k-points): 2 s on 4 vCPUs (AMD EPYC).", "Together these used 33 vCPU-minutes."]}}